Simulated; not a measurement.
{"formula": "Sr2YAg5S6", "space_group": "C2/m", "property": "point defect", "of": {"defect": "La on Sr's site"}, "method": {"name": "HSE06 supercell at one k-point, with the atoms held where r²SCAN left them after a search in PBEsol, and corrected for its size", "program": "VASP 6.6.1, with our DFT code for the band gap and the permittivities, and pydefect 0.10.1 for the correction"}, "notes": ["Charges from +1 to −1 were calculated, in a supercell of 70 atoms whose images lie 11.2 Å apart. There, at one mean-value k-point, away from Γ, VASP relaxed ten defect structures with PBEsol, and then, with r²SCAN, the best at each charge that the defect held. A relaxation stops, often at its first step in the second functional, once it is predicted to gain under 4 meV more in the first or 8 meV in the second, and that gain is counted. One that runs out of steps may have up to 50 meV left. The size correction (after Kumagai and Oba) uses a static permittivity of 13.9 to 15.1 by axis.", "Only the nearest neighbours are listed, so longer bonds may be left out.", "A shallow level's depth isn't the hybrid's own, since the model takes its mass and permittivity from the study in r²SCAN.", "The remaining notes are on the crystal's structure and ground state.", "r²SCAN puts Cu's and Ag's filled d levels too high, so such a compound's gap is typically 0.6 to 1.1 eV too narrow, and can close."], "caution": "Some of these results are doubtful; see the notes after them.", "values": {"host_band_gap_eV": 2.29, "stable_charges": [1, 0], "further_charges_may_be_stable": true, "transition_levels": [{"charges": "+1/0", "above_valence_band_eV": 2.26, "below_conduction_band_eV": 0.03, "kind": "shallow donor"}]}, "structure": {"cell": {"a": 13.724, "b": 4.048, "c": 11.226, "beta": 96.6}, "sites": [["Ag", "2a", 0, 0, 0], ["Ag", "4i", 0.0122, 0, 0.2509], ["Ag", "4i", 0.3479, 0, 0.0415], ["Sr", "4i", 0.2568, 0, 0.6953], ["Y", "2d", 0, 0.5, 0.5], ["S", "4i", 0.1289, 0, 0.4504], ["S", "4i", 0.1579, 0, 0.1135], ["S", "4i", 0.3998, 0, 0.271]], "relaxed_in": "r²SCAN", "starting_structure": "a calculated one, made by putting other elements into a structure from the Materials Project or the Crystallography Open Database and relaxing it with the learned potential PET-OMat"}, "ground_state": {"method": "r²SCAN", "program": "our DFT code", "energy_above_hull_meV_per_atom": 0, "magnetic_order": "none"}, "notes_on_the_results": {"notes": ["VASP then ran HSE06 on two of the defect's structures and on the perfect cell, with the atoms held. Those are the states that were stable in r²SCAN or might become so, with any other spin that lay lowest in PBEsol but that neither of the two could hold, and the hybrid hasn't tested any other charge. The valence-band top is the perfect cell's highest level, moved by r²SCAN's step from its k-point to the true top, and the gap of 2.3 eV is HSE06's by our DFT code.", "As the Fermi level rises through the gap, the defect's charge goes from +1 to 0. (+1/0) is shallow: no deeper state of its electron was found, and a hydrogen-like model with a calculated band mass of 0.45 free-electron masses binds it by roughly 0.029 eV. No negative state was found to be stable in the gap (but no starting structure put a second electron into the first one's distortion).", "Counting from the valence-band top, the study from r²SCAN's energies, in the same gap, has (+1/0) at 2.17 eV. That study's energy at a charge of 0 isn't plain r²SCAN's, whose self-interaction tends to spread a carrier. The trapped electron's energy is taken from its orbital, as calculated in the same structure without that carrier. Not all of that study's levels are settled.", "At a charge of +1, it has 7 S at 2.93 to 3.10 Å, where Sr had 7 S at 3.01 to 3.13 Å.", "Where La has a partly filled d or f shell, its levels are less sure, since its structures and spins come from semilocal functionals, and a hybrid too can misplace such a shell. At a charge of −1 the extra electrons spread widely from each of the search's usual starting structures that settled in PBEsol, whose conduction band lies too low. So four distorted starting structures were relaxed again at a k-point where that band lies 0.21 eV higher. None gave a settled structure with those electrons localised in the gap. A DX centre isn't ruled out."], "on_the_method": {"known_error": "Twenty donors' levels were 0.13 eV from measured ones on average, but the eight deeper than 0.1 eV were 0.3 off and the worst 1.2."}}, "run_times": {"this_property": ["Our DFT code, r²SCAN single point (14 atoms, 36 k-points): 16 s on 4 vCPUs (Intel Xeon Platinum 8488C).", "Our DFT code, HSE06 single point with band energies (14 atoms, 36 k-points, bands at 2 k-points): 69 s on 16 vCPUs (AMD EPYC).", "Our DFT code, r²SCAN single point with band energies (14 atoms, 96 k-points, bands at 4 k-points): 42 s on 4 vCPUs (Intel Xeon).", "Our DFT code, r²SCAN DFPT Γ-point phonons, permittivity and Born charges with their ground state (14 atoms, 60 k-points, further k-points of its own for the field's response): 82 s on 16 vCPUs (AMD EPYC).", "pydefect, finite-size charge corrections, 16 runs: 2 to 4 s each on 4 vCPUs (AMD EPYC), summing to 37 s.", "Its runs, timed or not, include those on the perfect crystal, and the semilocal search for the defect's structures."]}}